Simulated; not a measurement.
{"property": "adsorption energy", "adsorbate": "SnCl4", "adsorbate_name": "tin tetrachloride", "adsorbate_formula": "Cl4Sn", "surface": "amorphous SiO₂ with 4.1 OH per nm²", "series": ["Adsorption of the compounds MCl4 on amorphous SiO₂ with 4.1 OH per nm², changing the central atom M", "Adsorption of SnCl4 on hydroxylated amorphous oxides, changing the oxide", "Adsorption of SnCl4 on hydroxylated SiO₂, changing its form and face", "Adsorption of SnCl4 on the metals, nitrides and oxides that meet in selective deposition, changing the surface"], "definition": "The energy of the slab with one adsorbate, less those of the relaxed clean slab and the free adsorbate, so that a negative one means binding. It has no zero-point, thermal or spin–orbit term.", "method": "Plane-wave PAW DFT, with a dipole correction and Gaussian smearing of 0.01 eV, extrapolated to none. r²SCAN+rVV10 relaxed the slabs at a cutoff of 570 eV with the Γ point. rev-vdW-DF2, RPBE-D3, HSE06-D3 and ωB97M-V are self-consistent single points on those structures, at 510 eV (570 for ωB97M-V). D3 is the dftd3 library's, with zero damping for RPBE and Becke–Johnson damping for HSE06. The free adsorbate is in a box, at Γ. The DFT code's cutoffs are the middle of a smooth edge, and its single points have its search for lower electronic states. The slab's runs have no spin, and that with the adsorbate was tested for a magnetic state.", "slab": "The slab was cut from a glass that the learned potential PET-MAD-S 1.6 quenched from the melt, and that r²SCAN+rVV10 relaxed to zero stress. Its lower part is held, and the cut bonds there are capped with H or OH. That potential chose which silanols to condense, and annealed the top, and r²SCAN+rVV10 then chose among several forms. Its cell has 60 O, 29 Si and 12 H, and one adsorbate on one side, which is 0.69 per nm².", "search": "The learned potential PET-MAD with D3 and another learned potential proposed poses from 208 starts and 48 further moves. DFT took a few steps in 10 trials, and went on to relax 4. The search was for the whole molecule, and didn't look for its reactions, whose products may lie much lower. Starts were put in contact, so a barrier may lie between the gas and a structure here.", "known_errors": "Against 14 measured energies of small molecules on hydroxylated silica, r²SCAN+rVV10 failed our check. It missed them by 0.51 eV on average (95% of their mean), mostly binding too strongly, and changes between like cases by 0.30 eV (326%). The other methods' errors in the energies were 83% in rev-vdW-DF2, 78% in RPBE-D3, 101% in HSE06-D3 and 93% in ωB97M-V. All but one of those cases set a powder against the best site of a small patch of glass, which has deep hollows and strained Si. They leave out additions across a Si–O bond, by a rule made after the first results. On quartz, the one crystal, r²SCAN+rVV10's error was 5%. None of those adsorbates had Cl or Sn. In 76 adsorptions of molecules on silicon and, less often, its oxide and nitride, mostly weak ones, the mean differences from our values corrected to CCSD(T) were 8% (0.05 eV) for r²SCAN+rVV10, 10% for rev-vdW-DF2, 12% for ωB97M-V, 15% for RPBE-D3 and 17% for HSE06-D3. In 70 random cases, two searches that were at least as thorough as this one differed by over 0.05 eV in five (by up to 1.2 eV, or about 50%), and in a sixth only one of them found a minimum with the molecule whole. So a lower structure is missed in a few per cent or more. In 25 cases, 1.3 to 2 times the area moved the energy by 0.02 eV on average (1%), and 0.19 at most. In 27 cases on nine crystalline faces, a slab half as thick again moved it by 0.01 eV on average (1%) and 0.08 at most, but on rutile TiO₂(110) the thickness moved it by up to 0.3 eV (12%). ", "notes": ["This is one patch of 1.5 nm² of one glass, whose sites differ from each other and from other patches'. It has strained small rings, and hollows about 5 Å deep.", "The energies here count from a higher, metastable form."], "adsorption_energy_eV": {"r²SCAN+rVV10": -0.7, "rev-vdW-DF2": -0.6, "RPBE-D3": -0.62, "HSE06-D3": -0.83, "ωB97M-V": -0.75}, "agreement": "The 5 functionals agree on the sign. They span 0.23 eV, or 33% of r²SCAN+rVV10's value.", "log10_of_the_desorption_rate_per_s": {"about": "Only an estimate, which takes the binding energy for the barrier. Its prefactor of 1e16 per second is assumed, and could be off by two or three powers of ten. Each 0.1 eV of error in the energy is about another, and r²SCAN+rVV10 mostly binds too strongly, so the true rate is probably higher, and may lie outside the range. A reaction may come first.", "150 °C": {"r²SCAN+rVV10": 8, "range_over_the_functionals": [6, 9]}, "300 °C": {"r²SCAN+rVV10": 10, "range_over_the_functionals": [9, 11]}}, "in_r²SCAN+rVV10": {"geometry": {"about": "A bond here is a distance within 0.4 Å of the sum of two covalent radii, or 0.3 Å with H.", "binding": "No atom of it is within bonding distance of the surface. It accepts 1 hydrogen bond.", "hydrogen_bonds_ang": [{"surface O–H···Cl": 2.41}], "height_of_its_lowest_Cl_over_the_outermost_O_ang": -1.81, "its_most_changed_bonds_free_and_adsorbed_ang": {"Sn–Cl": [[2.295, 2.354], [2.295, 2.29], [2.295, 2.291], [2.295, 2.295]]}, "largest_move_in_the_slab_but_for_H_ang": {"O": 0.4}, "shortest_distance_to_its_periodic_images_ang": 8.8}, "parts_of_the_energy_eV": {"straining_the_slab": 0.12, "straining_the_adsorbate": 0.17, "joining_the_two_in_those_shapes": -0.99}, "rVV10's_term_within_the_whole_eV": -0.42, "bader_charges_e": {"net_on_the_adsorbate's_atoms": 0.02, "at_its_closest_bonds_before_and_after": {"surface H (which had bonds to 1 O)": [0.62, 0.62], "adsorbate Cl (which had bonds to 1 Sn)": [-0.52, -0.59]}}, "dipole_of_the_free_adsorbate_debye": 0.0, "shift_of_the_vacuum_level_on_adsorption_eV": 0.05, "vibrations": {"about": "Harmonic and unscaled. The slab is fixed. Modes against the surface are rough, and those under 100 cm⁻¹ aren't listed.", "free_per_cm": [398, 396, 396, 359, 123, 122, 122], "adsorbed_per_cm": [404, 400, 358, 341, 134, 128, 126, 108, 101], "change_of_zero_point_energy_on_adsorption_eV": 0.01}, "other_relaxed_structures": [{"binding": "Its Sn is bonded to 1 O of the surface. It accepts 1 hydrogen bond.", "closest_bonds": ["adsorbate Sn (which had bonds to 4 Cl) to surface O (which had bonds to 1 H and 1 Si), 2.38 Å"], "energy_from_the_same_zero_eV": -0.66}], "structure": {"about": "In Å, from the slab's nearest atom, with z along the outward normal.", "cell_ang": [[12.048, 0.0, 0.0], [-0.184, 12.041, 0.0], [0.0, 0.0, 32.0]], "adsorbate": ["Sn 4.35 -0.81 0.19", "Cl 5.67 0.00 1.88", "Cl 4.88 -0.08 -1.92", "Cl 3.74 -3.02 0.30", "Cl 2.32 0.31 0.59"], "nearest_atoms_of_the_slab": ["H 0.00 0.00 0.00", "O 7.01 -2.09 -0.11", "H 7.49 -1.23 -0.16", "O 7.17 -2.19 -2.73", "O 6.31 -4.26 -1.30", "O -0.84 0.33 -0.34", "O 8.00 1.06 -3.04", "O 7.17 2.32 -0.79", "O 4.18 2.05 -4.62", "O 0.20 2.78 -0.76", "O 1.73 -0.40 -3.54", "O 1.99 2.24 -2.51", "O 8.46 0.03 -0.62", "Si 8.30 1.42 -1.48", "O 4.81 -6.33 -1.26", "Si -0.79 1.62 -1.34", "O 6.45 3.01 -3.70"]}}, "orbital_levels_from_the_vacuum_eV": {"about": "A thin slab's edges differ from a thick crystal's, and may be those of either face. An empty level within 1.2 eV of the vacuum is left out.", "r²SCAN+rVV10": {"clean_slab_over_the_whole_zone": {"highest_filled": -8.15, "lowest_empty": -1.94}, "free_adsorbate": {"highest_filled": -8.68, "lowest_empty": -3.93}, "with_the_adsorbate_on_the_mesh": {"highest_filled": -8.36, "lowest_empty": -3.99, "shares_of_those_on_the_adsorbate": [0.32, 0.95]}}, "HSE06": {"clean_slab_over_the_whole_zone": {"highest_filled": -9.09, "lowest_empty": -1.75}, "free_adsorbate": {"highest_filled": -9.37, "lowest_empty": -3.65}, "with_the_adsorbate_on_the_mesh": {"highest_filled": -9.08, "lowest_empty": -3.67, "shares_of_those_on_the_adsorbate": [0.87, 0.94]}}}, "runs_below": "They are those on the slab with its adsorbate, and any that ran out of memory. The references' had like inputs, and are left out with their warnings. The first steps were stopped after six on purpose, which the DFT code can call a failure.", "run_times": ["relaxations with a learned potential, and not DFT (106 atoms): 44 s on one shared H100.", "search for poses with the learned potential PET-MAD-S 1.6.0 and D3 (106 atoms): 904 s on 16 vCPUs (AMD EPYC).", "r²SCAN+rVV10 first steps from several poses in the DFT code, 3 runs (106 atoms): 123 to 370 s each on 8 vCPUs (AMD EPYC).", "r²SCAN+rVV10 relaxation, 4 runs (106 atoms): 70 to 193 s each on 8 vCPUs (AMD EPYC).", "r²SCAN+rVV10 forces at displaced structures, for vibrations, in the DFT code (106 atoms): 805 s on 8 vCPUs (AMD EPYC).", "r²SCAN+rVV10 single point, 2 runs (106 atoms): 84 to 188 s each on 8 vCPUs (AMD EPYC).", "rev-vdW-DF2 and RPBE single points (106 atoms): 37 s on 8 vCPUs (AMD EPYC).", "HSE06 single point (106 atoms): 12 s on one H200.", "ωB97M-V single point (106 atoms): 17 s on one H200."]}